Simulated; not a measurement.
{"formula": "Cs2CuScI6", "space_group": "Fm-3m", "property": "spin–orbit splittings at the band edges", "method": {"name": "r²SCAN with spin–orbit coupling", "program": "dft", "known_error": "In our tests on 11 semiconductors with no atom heavier than tellurium, r²SCAN's split-off energies were typically 5% under the measured ones (in Carrier and Wei, arXiv:cond-mat/0403409), while its gaps are usually too narrow, and its spin splittings have had only one test against measurement (Sakano et al., arXiv:1205.3005)."}, "notes": ["The bands, and so the gap, were made self-consistent with spin–orbit coupling, with no atom moved.", "The crystal has an inversion, which with time reversal keeps every level twofold, so no band's spins are split.", "The remaining notes are on the crystal's structure and ground state.", "r²SCAN binds monovalent Cu in halides too weakly against divalent Cu and the metal, by 0.3 to 0.5 eV for each Cu atom in our tests against measurement. So it makes the real CuCl, CuBr and CuI unstable, and halides with less Cu too stable.", "r²SCAN+rVV10 puts Cu's and Ag's filled d levels too high, so such a compound's gap is typically 1 to 2 eV too narrow, and can close.", "With spin–orbit coupling a gap in r²SCAN+rVV10 is usually too narrow, so it needn't be nearer the real one than the gap without."], "values": {"r²SCAN_gap_without_the_coupling_eV": 1.78, "r²SCAN_gap_with_the_coupling_eV": 1.67, "valence_top_at": "L", "conduction_bottom_at": "X", "valence_spin_splitting_meV": 0, "valence_spin_splitting_coefficient_α_eV_Å": 0, "conduction_spin_splitting_meV": 0, "conduction_spin_splitting_coefficient_α_eV_Å": 0}, "structure": {"cell": {"a": 11.486}, "sites": [["Cs", "8c", 0.25, 0.25, 0.25], ["Cu", "4a", 0, 0, 0], ["Sc", "4b", 0.5, 0.5, 0.5], ["I", "24e", 0.2485, 0, 0]], "relaxed_in": "r²SCAN+rVV10", "starting_structure": "a calculated one from the Alexandria database"}, "ground_state": {"method": "r²SCAN+rVV10", "program": "dft", "energy_above_hull_meV_per_atom": 64, "magnetic_order": "none"}, "notes_on_the_results": {"notes": ["Without the coupling, neither edge is a threefold level that lies clear of the other bands, so no split-off energy is given."]}, "run_times": {"this_property": ["r²SCAN single point, 2 runs (10 atoms): 6 s (3×3×3 k-mesh) and 10 s (5×5×5 k-mesh) on 4 vCPUs (Intel Xeon).", "r²SCAN single point with band energies, 2 runs (10 atoms, 3×3×3 k-mesh): 13 s (bands at 19 k-points) and 15 s (bands at 22 k-points) on 4 vCPUs (Intel Xeon).", "r²SCAN+SOC single point with band energies (10 atoms, 3×3×3 k-mesh, with a search for the band edges over many further k-points): 6 s on 16 vCPUs (AMD EPYC).", "Together these used 4.5 vCPU-minutes."]}}